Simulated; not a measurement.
{"formula": "TlF3", "space_group": "Pnma", "property": "Bader charges", "method": {"name": "r²SCAN, with Bader's analysis of the density", "program": "our DFT code", "known_error": "In our tests on over 100 crystals, our DFT code's and VASP's mean charges of an element differed by 0.01 e in the median, and by about 0.3 e at most, in perchlorates, where our DFT code's match a calculation with all the electrons."}, "notes": ["A Bader charge is not an oxidation state: in a salt it's usually smaller, and in an alloy it also counts how the atoms share the space.", "Our own script averages the atoms' charges, and gives any maximum of the density on a bond between two like atoms of a non-metal or metalloid to those atoms.", "The values leave out spin–orbit coupling.", "The remaining notes are on the crystal's structure and ground state.", "The gap of a halide in r²SCAN is typically 25 to 35% too narrow, by our tests."], "caution": "The crystal's structure or ground state is in some doubt; see the notes after the results.", "structure": {"cell": {"a": 5.908, "b": 7.023, "c": 4.828}, "sites": [["Tl", "4c", 0.1296, 0.25, 0.04], ["F", "4c", 0.464, 0.25, 0.8682], ["F", "8d", 0.1627, 0.5675, 0.8405]], "relaxed_in": "r²SCAN", "starting_structure": "a measured one from the Crystallography Open Database"}, "values": {"mean_charges_e": {"Tl": 2.01, "F": -0.67}, "mean_basin_volumes_Å3": {"Tl": 13.4, "F": 12.2}}, "ground_state": {"method": "r²SCAN", "program": "our DFT code", "energy_above_hull_meV_per_atom": 0, "magnetic_order": "none"}, "notes_on_the_results": {"notes": ["The remaining notes are on the crystal's structure and ground state.", "Only estimates put some other structures of this formula higher, so one may still be lower. They rest partly on a stored DFT result in VASP's r²SCAN, shifted by a fit to the scale of our DFT code's r²SCAN, and partly on a structure that a learned potential relaxed, and DFT didn't."]}, "run_times": {"this_property": ["Our DFT code, r²SCAN single point with Bader charges (16 atoms, 200 k-points): 19 s on 4 vCPUs (AMD EPYC)."]}}